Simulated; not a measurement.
{"formula": "PtHI", "space_group": "Ama2", "property": "spin–orbit splittings at the band edges", "method": {"name": "r²SCAN with spin–orbit coupling", "program": "dft", "known_error": "In our tests on 11 semiconductors with no atom heavier than tellurium, r²SCAN's split-off energies were typically 5% under the measured ones (in Carrier and Wei, arXiv:cond-mat/0403409), while its gaps are usually too narrow, and its spin splittings have had only one test against measurement (Sakano et al., arXiv:1205.3005)."}, "notes": ["The bands, and so the gap, were made self-consistent with spin–orbit coupling, with no atom moved.", "Coordinates of k are in the reciprocal axes of the conventional cell.", "The remaining notes are on the crystal's structure and ground state.", "In our tests on compounds of Rh, Ir, Pd, Pt or Au with oxygen or a halogen, the gap in r²SCAN+rVV10 was typically 30 to 50% narrower than HSE06's, which may itself be too wide.", "With spin–orbit coupling a gap in r²SCAN+rVV10 is usually too narrow, so it needn't be nearer the real one than the gap without."], "values": {"r²SCAN_gap_without_the_coupling_eV": 1.51, "r²SCAN_gap_with_the_coupling_eV": 1.16, "valence_top_at": "near k = (0, 0.58, 0)", "conduction_bottom_at": "near k = (0.41, 0, 0.46)", "valence_spin_splitting_meV": 340, "conduction_spin_splitting_meV": 210}, "structure": {"cell": {"a": 3.914, "b": 15.918, "c": 4.11}, "sites": [["Pt", "4b", 0.25, 0.0578, 0], ["H", "4a", 0, 0, 0.2522], ["I", "4b", 0.25, 0.3405, 0.3353]], "relaxed_in": "r²SCAN+rVV10", "starting_structure": "a calculated one from the Open Quantum Materials Database"}, "ground_state": {"method": "r²SCAN+rVV10", "program": "dft", "energy_above_hull_meV_per_atom": 13, "magnetic_order": "none"}, "notes_on_the_results": {"notes": ["Without the coupling, neither edge is a threefold level that lies clear of the other bands, so no split-off energy is given.", "Spins at the valence edge: the band's two branches lie 335 meV apart. The edge lies 0.164 Å⁻¹ from the zone-boundary point k = (0, 1, 0), where time reversal makes them meet, and 210 meV higher than the band there. The mean of the two branches is higher at the edge too, and without the coupling the edge already lies 0.20 Å⁻¹ from that point. So it has been moved by something besides the splitting, and no linear coefficient describes it. Close to that point the band's branches part by 2αk, with α of 2.31 eV Å along [0 1 0], 0.24 along [1 0 0], and next to nothing at right angles to both, which doesn't count as the edge's.", "Spins at the conduction edge: the band's two branches lie 206 meV apart, with their spins along [0 1 0]. The edge is a valley away from the k-points at which time reversal makes them meet, so it has no linear coefficient. Of such points the band comes nearest to the edge at the zone-boundary point k = (0.5, 0.5, 0.5), 122 meV higher, near which its branches part by 2αk, with α of 0.91 eV Å along [1 0 0], 0.14 roughly along [0 1 −3], and next to nothing at right angles to both.", "The remaining notes are on the crystal's structure and ground state.", "The crystal's relaxation began in space group Pm with 6 atoms in the primitive cell, and ended within 0.03 Å of the higher symmetry of space group Ama2."]}, "run_times": {"this_property": ["r²SCAN single point, 2 runs (6 atoms): 4 s (72 k-points) and 10 s (324 k-points) on 4 vCPUs (AMD EPYC).", "r²SCAN single point with band energies, 3 runs (6 atoms, 72 k-points): from 10 s (bands at 15 k-points) to 22 s (bands at 122 k-points) on 4 vCPUs (Intel Xeon), summing to 47 s.", "r²SCAN+SOC single point with band energies (6 atoms, 72 k-points, with a search for the band edges over many further k-points): 10 s on 16 vCPUs (AMD EPYC).", "Together these used 6.7 vCPU-minutes."]}}